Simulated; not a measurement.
{"formula": "Ag2CdSnSeS3", "space_group": "Cm", "property": "point defect", "of": {"defect": "F on S's site", "site": ["S", "2a", 0.8603, 0, 0.7182]}, "method": {"name": "DD-RSH-CAM supercell at one k-point, with the atoms held where r²SCAN+rVV10 left them after a search in PBEsol, and corrected for its size", "program": "VASP 6.6.1, with our DFT code for the band gap and the permittivities, our DFT code for the step to the valence-band top, and pydefect 0.10.1 for the correction", "known_error": "Seventeen donors' levels were 0.19 eV from measured ones on average, but the six deeper than 0.1 eV were 0.4 off and the worst 1.7. Any check of this hybrid's levels against measurement, here or in the notes, used r²SCAN's step from the supercell's highest filled level to the valence-band top. None was repeated with the hybrid's own step, which is used here. That step is calculated in our DFT code, and is taken to be the same in VASP."}, "notes": ["Those differ slightly, which adds to the error of any difference between the runs, and can by itself fail a check.", "Charges from +1 to −1 were calculated, in a supercell of 48 atoms whose images lie 10.9 Å apart. There, at one mean-value k-point, away from Γ, VASP relaxed ten defect structures with PBEsol, and then, with r²SCAN+rVV10, the best at each charge that the defect held. A relaxation stops, often at its first step in the second functional, once it is predicted to gain under 4 meV more in the first or 8 meV in the second, and that gain is counted. One that runs out of steps may have up to 50 meV left. The size correction (after Kumagai and Oba) uses a static permittivity of 9.0 to 10.1 by axis, from our DFT code's perturbation theory with r²SCAN. That functional gives this crystal a direct gap of only 0.52 eV, so the permittivity is a rough one, from a coarse k-mesh that avoids the points of high symmetry. Of two sites it is on the one that is lowest at a charge of +1, by 0.05 eV in PBEsol. Its other charges were started only there, and on another site its levels may differ.", "Only the nearest neighbours are listed, so longer bonds may be left out.", "The remaining notes are on the crystal's structure and ground state.", "r²SCAN+rVV10 puts Cu's and Ag's filled d levels too high, so such a compound's gap is typically 0.6 to 1.1 eV too narrow, and can close."], "values": {"host_band_gap_eV": 1.49, "stable_charges": [1, -1], "transition_levels": [{"charges": "+1/-1", "above_valence_band_eV": 1.35, "below_conduction_band_eV": 0.14}]}, "structure": {"cell": {"a": 8.214, "b": 8.092, "c": 7.252, "beta": 124.16}, "sites": [["Ag", "4b", 0, 0.2295, 0], ["Cd", "2a", 0.4849, 0, 0.481], ["Sn", "2a", 0.9853, 0, 0.4856], ["Se", "2a", 0.3576, 0, 0.7452], ["S", "2a", 0.8603, 0, 0.7182], ["S", "4b", 0.3681, 0.261, 0.2417]], "relaxed_in": "r²SCAN+rVV10", "starting_structure": "a calculated one from the Open Quantum Materials Database"}, "ground_state": {"method": "r²SCAN+rVV10", "program": "our DFT code", "energy_above_hull_meV_per_atom": 23, "magnetic_order": "none"}, "notes_on_the_results": {"notes": ["VASP then ran DD-RSH-CAM on three of the defect's structures and on the perfect cell, with the atoms held. Those are the states that were stable in r²SCAN or might become so, and the hybrid hasn't tested any other charge. The valence-band top is the perfect cell's highest level, moved by DD-RSH-CAM's own step from its k-point to the true top, and the gap of 1.5 eV is DD-RSH-CAM's by our DFT code. These values leave out spin–orbit coupling, which hardly changes the ground state's gap. The step from the perfect cell's highest filled level to the valence-band top is 0.23 eV, by two DD-RSH-CAM runs in our DFT code on r²SCAN+rVV10's structures: the perfect supercell at its one k-point, and the crystal's own cell on a k-mesh. Having only one k-point shifts that level, usually downwards through the exact exchange, and counting the step from it cancels that error. DD-RSH-CAM's share of exact exchange falls from 100% at short range to 14% at long range, which is the inverse of the crystal's electronic permittivity, and is half way between at 0.4 Å.", "As the Fermi level rises through the gap, the defect's charge goes from +1 to −1. (+1/−1) lies 1.35 eV above the valence-band top and 0.14 eV below the conduction-band bottom. It takes more than one electron at once (negative U), and there the charge 0 lies 0.13 eV higher by a hydrogen-like estimate.", "Counting from the valence-band top, the study from r²SCAN+rVV10's energies, in HSE06's gap of 1.1 eV, has (+1/−1) at 0.92 eV. That puts (+1/−1) 0.21 eV below HSE06's conduction-band bottom.", "At a charge of +1, it has 1 Sn at 2.01 Å and 1 Cd at 2.39 Å, where S had 1 Sn at 2.42 Å, 2 Ag at 2.51 Å and 1 Cd at 2.55 Å (of which 2 Ag are now 3.80 to 3.85 Å away), and lies 0.8 Å off the site, and 2 Ag atoms have moved 0.7 Å away from the defect's site. At a charge of −1, it has 1 Cd at 2.17 Å and 2 Ag at 2.39 to 2.42 Å, where S had 1 Sn at 2.42 Å, 2 Ag at 2.51 Å and 1 Cd at 2.55 Å (of which 1 Sn is now 3.00 Å away), and lies 1.1 Å off the site."]}, "run_times": {"this_property": ["Our DFT code, r²SCAN DFPT permittivity and Born charges with their ground state (8 atoms, 180 k-points, further k-points of its own for the field's response): 99 s on 16 vCPUs (AMD EPYC).", "Our DFT code, RPA@r²SCAN dielectric matrix at one q-point with its ground state (8 atoms, 4 k-points, 832 empty bands, 150 eV screening cutoff): 18 s on 16 vCPUs (AMD EPYC).", "Our DFT code, DD-RSH-CAM single point (8 atoms, 75 k-points): 53 s on 16 vCPUs (AMD EPYC).", "Our DFT code, DD-RSH-CAM's screened stand-in single point with band energies (8 atoms, 75 k-points, bands at 1 k-point): 1.8 min on 16 vCPUs (AMD EPYC).", "Our DFT code, r²SCAN single point, 2 runs (8 atoms): 11 s (60 k-points) and 22 s (180 k-points) on 4 vCPUs (AMD EPYC).", "Our DFT code, r²SCAN single point with band energies (8 atoms, 128 k-points, bands at 172 k-points): 14 s on 16 vCPUs (AMD EPYC).", "Our DFT code, r²SCAN single point with band energies, 2 runs (8 atoms): 13 s (100 k-points, bands at 4 k-points) and 18 s (128 k-points, bands at 5 k-points) on 4 vCPUs (AMD EPYC).", "Our DFT code, HSE06 single point with band energies (8 atoms, 75 k-points, bands at 1 k-point): 82 s on 16 vCPUs (AMD EPYC).", "Our DFT code, r²SCAN DFPT permittivity and Born charges with their ground state (8 atoms, 45 k-points): 95 s on 16 vCPUs (AMD EPYC).", "Our DFT code, r²SCAN DFPT Γ-point phonons with their ground state (8 atoms, 45 k-points): 7.3 min on 16 vCPUs (AMD EPYC).", "pydefect, finite-size charge corrections, 12 runs: 2 to 4 s each on 4 vCPUs, summing to 29 s.", "Our DFT code, DD-RSH-CAM single point of the perfect supercell for the step to the valence-band top (48 atoms, 1 k-point): 60 s on 16 vCPUs (Intel Xeon).", "Our DFT code, DD-RSH-CAM single point with band edges for the step to the valence-band top (8 atoms, 125 k-points): 21 s on 16 vCPUs (Intel Xeon).", "Its runs, timed or not, include those on the perfect crystal, and the semilocal search for the defect's structures."]}}